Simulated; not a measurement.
{"material": "amorphous Y₀.₆Ti₀.₄O₁.₇ on monolayer MoS₂", "family": "amorphous insulators on monolayer channels", "design": {"channel": "MoS2", "host": "Y", "guest": "Ti", "share": 0.4, "nitrogen": 0}, "what": "one cell of amorphous Y₀.₆Ti₀.₄O₁.₇", "formula": "Ti15Y22O63", "method": "Quenched from the melt with the learned potential PET-MAD, which also gave the vibrations, and relaxed with its cell in r²SCAN (our DFT code). The gap with vibrations is from one snapshot, so its difference from the gap at rest is noisy. A gap is at Γ. It passes over one filled level for every 20 anions, and up to as many empty ones that are spread over fewer than ten atoms. The optical permittivity is from r²SCAN in VASP.", "check_against_measurements": {"summary": "This method failed its check, against 20 barriers for holes by photoemission on MoS₂ and WS₂ of one or more layers. A change of insulator was 1.31 eV off (root mean square), where 0.5 was allowed and predicting no change gives 1.28. The values were 1.0 eV off, and the worst, one each of TiO₂ and ZnO, 2.5 eV. Three changes of channel on silica were 0.95 eV off, against 0.57. Six conduction edges by internal photoemission were from 0.4 eV too low to 1.4 eV too high. These figures are from before hydrogen was tethered to the anions in the melt. The channel's gap, which the barrier for electrons subtracts, is unchecked, as are the density, the permittivity and the bonds.", "properties": {}}, "caveats": ["By our own rule, a cell is partly crystallised if its cations' strongest Bragg peak is over half a perfect crystal's. Glassy ones have 0.15 to 0.4 of it, and some lie between.", "The hybrid's gaps of these glasses can miss those of real films by about 2 eV either way. Silica's is 9.9 eV against a measured 8.9 (Afanas'ev and Stesmans, 2000)."], "quench_ps": 13.8, "partly_crystallised": false, "density_g_cm3": 4.488, "optical_permittivity_zz": 4.181, "gap_ev": {"r2scan": 3.539, "hse06": 4.575, "dielectric_dependent_pbe0": 5.238, "dielectric_dependent_pbe0_with_vibrations": 5.171}, "cations": {"Ti": {"anions_around": 5.333, "median_bond_angstrom": 1.918}, "Y": {"anions_around": 6.818, "median_bond_angstrom": 2.315}}, "largest_force_left_ev_angstrom": 0.054, "structure_from_learned_potential": {"lattice_angstrom": [[11.073, 0.0, 0.0], [0.0, 11.073, 0.0], [0.0, 0.0, 11.073]], "sites_fractional": [["O", 0.9748, 0.7084, 0.2665], ["Ti", 0.6566, 0.4464, 0.7296], ["Y", 0.9896, 0.5449, 0.3904], ["O", 0.7797, 0.0254, 0.0956], ["Ti", 0.7931, 0.3753, 0.5107], ["O", 0.6223, 0.3922, 0.285], ["O", 0.5657, 0.8162, 0.6686], ["Ti", 0.1999, 0.2265, 0.278], ["O", 0.8365, 0.2067, 0.9196], ["Y", 0.8741, 0.5952, 0.8809], ["Y", 0.1946, 0.9402, 0.4507], ["O", 0.2258, 0.6259, 0.1493], ["O", 0.7832, 0.9388, 0.5725], ["O", 0.4846, 0.8547, 0.2018], ["O", 0.3714, 0.9778, 0.5527], ["Y", 0.3609, 0.7685, 0.6491], ["O", 0.9399, 0.4357, 0.2177], ["O", 0.1214, 0.0922, 0.0418], ["Y", 0.7195, 0.1117, 0.6705], ["O", 0.9894, 0.856, 0.0942], ["O", 0.5749, 0.1217, 0.5215], ["Ti", 0.0836, 0.9444, 0.9751], ["O", 0.0458, 0.3186, 0.9928], ["O", 0.1379, 0.1959, 0.8133], ["O", 0.7416, 0.4269, 0.895], ["O", 0.7049, 0.9522, 0.8061], ["O", 0.4345, 0.7418, 0.4632], ["O", 0.6845, 0.9889, 0.3339], ["O", 0.9553, 0.3849, 0.526], ["Y", 0.9285, 0.1706, 0.0961], ["Y", 0.1065, 0.4664, 0.1145], ["Y", 0.4431, 0.3965, 0.1952], ["O", 0.1499, 0.0749, 0.5963], ["O", 0.7643, 0.5734, 0.1138], ["O", 0.2178, 0.8647, 0.0595], ["O", 0.1594, 0.4277, 0.3039], ["Y", 0.6165, 0.1915, 0.3359], ["O", 0.0404, 0.193, 0.2692], ["Y", 0.604, 0.704, 0.0705], ["O", 0.9328, 0.7544, 0.7542], ["O", 0.9972, 0.9757, 0.4422], ["O", 0.6096, 0.2009, 0.8449], ["O", 0.7232, 0.5909, 0.7407], ["Y", 0.9582, 0.297, 0.7882], ["Ti", 0.4525, 0.2518, 0.8799], ["O", 0.6027, 0.9031, 0.0043], ["Y", 0.3672, 0.7007, 0.2839], ["Y", 0.3815, 0.1885, 0.5262], ["Ti", 0.6344, 0.9589, 0.1772], ["O", 0.002, 0.4931, 0.7779], ["Y", 0.5914, 0.5727, 0.4076], ["Y", 0.8513, 0.8512, 0.3871], ["O", 0.79, 0.5014, 0.3834], ["Ti", 0.7773, 0.4405, 0.2131], ["O", 0.4028, 0.2008, 0.7272], ["O", 0.685, 0.7428, 0.4508], ["Y", 0.3565, 0.0065, 0.1227], ["Y", 0.0734, 0.6463, 0.661], ["O", 0.2004, 0.8116, 0.2964], ["O", 0.7925, 0.2323, 0.4371], ["O", 0.7478, 0.7999, 0.2011], ["O", 0.424, 0.2607, 0.3435], ["Y", 0.5624, 0.9074, 0.4854], ["Ti", 0.3371, 0.4487, 0.7466], ["O", 0.1708, 0.8157, 0.6069], ["O", 0.141, 0.9258, 0.8267], ["Ti", 0.1913, 0.2367, 0.9584], ["O", 0.1589, 0.5591, 0.5008], ["Y", 0.2766, 0.0478, 0.7491], ["Ti", 0.7833, 0.9324, 0.951], ["O", 0.4979, 0.43, 0.784], ["Ti", 0.2527, 0.4411, 0.4438], ["Ti", 0.5481, 0.855, 0.8377], ["Ti", 0.6985, 0.2884, 0.9674], ["O", 0.2958, 0.3655, 0.89], ["O", 0.3844, 0.5115, 0.3743], ["O", 0.9991, 0.6247, 0.0411], ["O", 0.9285, 0.6942, 0.5163], ["Ti", 0.8787, 0.7208, 0.1277], ["O", 0.7946, 0.7644, 0.9713], ["O", 0.6322, 0.4548, 0.5599], ["Y", 0.7651, 0.7526, 0.6384], ["O", 0.918, 0.1368, 0.6637], ["O", 0.1997, 0.2586, 0.4448], ["O", 0.3489, 0.1344, 0.9527], ["O", 0.3953, 0.9001, 0.8111], ["Ti", 0.1292, 0.76, 0.1598], ["O", 0.7643, 0.2887, 0.1309], ["O", 0.7686, 0.324, 0.6791], ["O", 0.5297, 0.3246, 0.0217], ["O", 0.2818, 0.5999, 0.731], ["Y", 0.9959, 0.9499, 0.6821], ["O", 0.509, 0.5919, 0.197], ["O", 0.3234, 0.3863, 0.5957], ["Y", 0.0044, 0.1767, 0.481], ["O", 0.2557, 0.3016, 0.1312], ["O", 0.5378, 0.0909, 0.1722], ["O", 0.5328, 0.7049, 0.8898], ["O", 0.2646, 0.0706, 0.2851], ["O", 0.9323, 0.9849, 0.8996]]}, "structure_after_r2scan": {"lattice_angstrom": [[11.028, 0.009, -0.13], [0.009, 11.01, 0.013], [-0.13, 0.013, 11.222]], "sites_fractional": [["O", 0.9737, 0.7126, 0.2692], ["Ti", 0.6592, 0.4465, 0.7284], ["Y", 0.9915, 0.5474, 0.3905], ["O", 0.7656, 0.034, 0.1008], ["Ti", 0.7965, 0.3774, 0.5133], ["O", 0.6253, 0.3859, 0.282], ["O", 0.568, 0.8147, 0.6684], ["Ti", 0.1957, 0.2288, 0.2793], ["O", 0.8342, 0.212, 0.9121], ["Y", 0.8767, 0.601, 0.879], ["Y", 0.1964, 0.938, 0.4467], ["O", 0.2233, 0.6216, 0.1531], ["O", 0.7864, 0.9374, 0.5754], ["O", 0.4801, 0.8537, 0.1952], ["O", 0.3727, 0.9719, 0.5502], ["Y", 0.3631, 0.7651, 0.6424], ["O", 0.942, 0.4429, 0.2227], ["O", 0.135, 0.0879, 0.0457], ["Y", 0.7243, 0.1128, 0.6744], ["O", 0.9917, 0.8533, 0.0958], ["O", 0.5754, 0.1202, 0.5278], ["Ti", 0.0829, 0.9435, 0.9754], ["O", 0.0483, 0.3151, 0.9914], ["O", 0.1393, 0.194, 0.8159], ["O", 0.7405, 0.4341, 0.894], ["O", 0.7036, 0.9566, 0.8105], ["O", 0.4355, 0.7424, 0.4596], ["O", 0.6783, 0.987, 0.3357], ["O", 0.96, 0.3877, 0.5289], ["Y", 0.9289, 0.1608, 0.0841], ["Y", 0.1039, 0.4633, 0.1158], ["Y", 0.4435, 0.3917, 0.1946], ["O", 0.1573, 0.0787, 0.5894], ["O", 0.7605, 0.5753, 0.1203], ["O", 0.2174, 0.8581, 0.0548], ["O", 0.1628, 0.4264, 0.3028], ["Y", 0.6133, 0.1894, 0.3455], ["O", 0.0372, 0.1934, 0.2655], ["Y", 0.6007, 0.7054, 0.0725], ["O", 0.9347, 0.7539, 0.7522], ["O", 0.9967, 0.9742, 0.4464], ["O", 0.6113, 0.2067, 0.8409], ["O", 0.7251, 0.592, 0.7387], ["Y", 0.9622, 0.2969, 0.789], ["Ti", 0.4531, 0.2475, 0.8797], ["O", 0.599, 0.9052, 0.004], ["Y", 0.3679, 0.6997, 0.2811], ["Y", 0.376, 0.1841, 0.5293], ["Ti", 0.6248, 0.9629, 0.1782], ["O", 0.0035, 0.4951, 0.7795], ["Y", 0.5938, 0.5696, 0.4033], ["Y", 0.8468, 0.8507, 0.3846], ["O", 0.7912, 0.4994, 0.3846], ["Ti", 0.7788, 0.4382, 0.2132], ["O", 0.3992, 0.1952, 0.7286], ["O", 0.6855, 0.7422, 0.4488], ["Y", 0.3437, 0.0098, 0.1269], ["Y", 0.0757, 0.6425, 0.6605], ["O", 0.2041, 0.8163, 0.2904], ["O", 0.7937, 0.2335, 0.4419], ["O", 0.747, 0.8034, 0.1988], ["O", 0.424, 0.2622, 0.3506], ["Y", 0.5619, 0.9078, 0.4885], ["Ti", 0.3373, 0.4454, 0.7449], ["O", 0.1701, 0.8172, 0.607], ["O", 0.1231, 0.9321, 0.8239], ["Ti", 0.1957, 0.2351, 0.9595], ["O", 0.1643, 0.5625, 0.4976], ["Y", 0.2712, 0.043, 0.7508], ["Ti", 0.7742, 0.9366, 0.9588], ["O", 0.4992, 0.4299, 0.7779], ["Ti", 0.2574, 0.4418, 0.4421], ["Ti", 0.5484, 0.8534, 0.8351], ["Ti", 0.6993, 0.2945, 0.965], ["O", 0.2997, 0.3616, 0.8879], ["O", 0.3891, 0.5109, 0.3736], ["O", 0.9956, 0.6228, 0.0447], ["O", 0.9306, 0.6961, 0.5163], ["Ti", 0.8766, 0.7198, 0.1302], ["O", 0.7956, 0.768, 0.9738], ["O", 0.6358, 0.4567, 0.5587], ["Y", 0.7663, 0.7485, 0.6336], ["O", 0.9239, 0.1354, 0.6622], ["O", 0.197, 0.2614, 0.4438], ["O", 0.3522, 0.1304, 0.9529], ["O", 0.3922, 0.8917, 0.8044], ["Ti", 0.1282, 0.7586, 0.158], ["O", 0.7742, 0.2941, 0.1225], ["O", 0.7736, 0.3259, 0.6799], ["O", 0.5305, 0.323, 0.0196], ["O", 0.2832, 0.5978, 0.7286], ["Y", 0.9954, 0.9433, 0.6595], ["O", 0.5078, 0.589, 0.1953], ["O", 0.3222, 0.3841, 0.5952], ["Y", 0.007, 0.1802, 0.4812], ["O", 0.2567, 0.299, 0.1327], ["O", 0.5263, 0.0938, 0.1796], ["O", 0.5398, 0.7038, 0.8887], ["O", 0.2619, 0.0721, 0.2924], ["O", 0.9267, 0.0033, 0.9365]]}, "run_times": ["r²SCAN and HSE06 on the channel in our DFT code, 2 runs (3 to 12 atoms): 8 to 30 s each on 16 vCPUs (AMD EPYC, Intel Xeon).", "melt, quench and vibrations of the glass with PET-MAD, 6 runs (100 atoms): 2,021 to 2,573 s each on 4 vCPUs (AMD EPYC).", "r²SCAN relaxation of the glass in our DFT code, 6 runs (100 atoms): 117 to 569 s each on 16 vCPUs (AMD EPYC, Intel Xeon).", "levels of the glass in our DFT code, once with HSE06 and twice with dielectric-dependent PBE0, 6 runs (100 atoms): 233 to 410 s each on 16 vCPUs (AMD EPYC, Intel Xeon).", "melt and quench of the film with PET-MAD, 16 runs (120 atoms): 960 to 2,424 s each on 4 vCPUs (AMD EPYC, Intel Xeon).", "relaxation of the sheet on the film with PET-MAD and D3, 16 runs (156 atoms): 257 to 1,316 s each on 4 vCPUs (AMD EPYC, Intel Xeon).", "r²SCAN+rVV10 relaxation of the stack in our DFT code, 15 runs (156 atoms): 80 to 132 s each on 16 vCPUs (AMD EPYC, Intel Xeon).", "r²SCAN+rVV10 relaxation of the stack in our DFT code, with no result as it stopped with an error, 2 runs: 105 to 126 s each on 16 vCPUs (AMD EPYC)."]}